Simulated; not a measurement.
{"step": "TiO* → Ti* + O*", "face": "TiN(100)", "about": "Part of a network of reactions for the thermal atomic layer deposition of TiN on itself. The slab was cut from the crystal at rev-vdW-DF2's lattice (a = 4.230 Å), and is 6.4 Å thick, with its lowest 50% of atoms held and N and Ti outermost. In rev-vdW-DF2 it had the lowest surface energy of 6 endings with the film's own formula, of 6 low-index faces that aren't polar, each in its smallest cell. In rev-vdW-DF2's tests of this slab with Cl, CO and an adatom, a finer k-mesh than the energies' moved an energy of adsorption by up to 0.03 eV (1.4%), a wider cell (where the site was the same) by 0.010 eV (0.5%), and more held layers by 0.12 eV (6.2%), where the percentages are of those energies' mean size. Its low work function can bring the program's warning of density in the vacuum, but 7.5 Å more vacuum moved the energies of NH₃, NH₂ and Br by under 0.001 eV (0.1% of their binding). Vibrations are taken on a rigid slab, so by the reduced mass the stretch of a bond to one of its N, other than H's, can be a quarter or more too low.", "method": "Plane-wave PAW DFT in our DFT code. rev-vdW-DF2 made the structures and vibrations, from starts that learned potentials proposed, and r²SCAN+rVV10, optB88-vdW and RPBE are single points on those structures. optB88-vdW is close kin to rev-vdW-DF2, so their agreement shows little, and RPBE has no dispersion, so it binds large fragments too weakly. A star marks what is adsorbed. Each fragment is alone in its cell on a clean face, where a film that grows is crowded and rough. Energies are electronic, with no zero-point energy unless they say so. The slab is Ti48N48, with its lowest 48 atoms held, in a cell of 1.07 nm² by 22.5 Å, with a dipole correction. Its k-mesh is 2×2 shifted for structures and 3×3 for energies, which are extrapolated from a Gaussian smearing of 0.2 eV. Each energy had a search for lower electronic states. rev-vdW-DF2's also tested for a magnet, and the other methods have spin only where it found one. Wavenumbers are with the slab held still, so by the reduced mass the stretch of a bond to one of its atoms is too low, by up to about half where that atom is much the lighter. Reactants and products are each at their lowest found, and apart, from runs that aren't among those timed here. Atoms count as bonded within 1.22 times the sum of their covalent radii plus 0.1 Å, and hollows of different stacking aren't told apart.", "search": "The learned potential PET-MAD began 18 scans and 40 guesses with the bonds half made, and refined the lowest, which it also tried at 24 other places. Another learned potential climbed from 32 copies of the lowest tops. DFT tried 1 of the lowest paths, and a lower one may exist. Moves between sites and conformers are taken to be faster than the step. One calculator jumped between all these structures, which is the likely cause of any warning on its trajectory's energy.", "known_errors": ["Against 15 barriers of small molecules on Ru, Rh, Ir and NiAl, derived from measurements (three are those of functionals that match molecular beams, one of them RPBE), the mean absolute error was 0.41 eV (46% of the mean size) in rev-vdW-DF2, 0.50 (55%) in r²SCAN+rVV10, 0.35 (39%) in optB88-vdW and 0.16 (18%) in RPBE. On average rev-vdW-DF2 put the 7 from the gas 0.56 eV (77%) too low, the 5 splittings on the surface 0.29 eV (31%) too low and the 3 recombinations 0.28 eV (22%) too high. In rev-vdW-DF2, 29 differences between them of over 0.2 eV (0.87 on average) were 58% off, and 86% had the right sign. So rev-vdW-DF2 missed our pass mark (0.2 eV and 25%, with differences under 50% off and 85% right in sign). RPBE met it. Trends between faces are barely tested. No measured case had a halogen, a precursor or a large ligand, or was on Mo or a silicide.", "In all 26 whole reactions that were checked against tabulated enthalpies (of metal halides, carbonyls and RuO₄), all four methods put the way from the gaseous precursor to the film too far uphill, by a mean 1.6 to 1.9 eV a molecule (47% to 57% of the mean size). Their spread doesn't show this error, and how it's shared among the steps is unknown.", "A random 162 steps were searched again on PET-MAD alone, about three times as hard and from another seed. In rev-vdW-DF2 its top was over 0.1 eV lower (about 14% of a typical barrier) in 24, and that much higher in 11. Only 10 of the lower ones were converged saddles that lead to the products, and those were at most 0.5 eV lower.", "As a test of the program alone, VASP made r²SCAN+rVV10 single points on the same structures for 1099 steps of smaller fragments without spin. Its barriers differed from our DFT code's by a mean 0.004 eV (0.6% of their mean size), and by at most 0.03."], "outcome": "The top is a saddle that was converged on DFT's forces, with a negative curvature along its mode. DFT relaxations from its two sides gave the structures before and after it. Those could stop at 0.05 eV/Å, so either may be a shelf and no true minimum.", "top_above_the_reactants_eV": {"rev-vdW-DF2": 2.4, "r²SCAN+rVV10": 2.32, "optB88-vdW": 2.29, "RPBE": 2.17, "range": "0.23 eV, 10% of their mean size (0.11 eV without RPBE)"}, "reaction_energy_eV": {"rev-vdW-DF2": 2.18, "r²SCAN+rVV10": 2.25, "optB88-vdW": 2.11, "RPBE": 2.02, "range": "0.23 eV, 11% of their mean size (0.14 eV without RPBE)", "signs": "agree"}, "rates": {"about": "By transition-state theory, at kT/h over the highest in free energy of the top and the two sides, with no tunnelling, diffusion or count of equivalent paths. Where two fragments meet, a constant is per site, and is to be multiplied by both coverages. The adsorbate's atoms vibrate harmonically on a rigid slab, with imaginary modes and those under 50 cm⁻¹ raised to that, which understates the entropy of what is loosely bound.", "°C": [200, 300, 400], "forward": {"rev-vdW-DF2_zero_point_change_to_the_top_eV": -0.02, "rev-vdW-DF2_prefactor_over_the_top_at_300_°C_per_s": "6.0e+12", "log10_rate_constant_per_s": {"rev-vdW-DF2": [-12.5, -8.1, -5.0], "r²SCAN+rVV10": [-11.8, -7.5, -4.4], "optB88-vdW": [-11.4, -7.1, -4.1], "RPBE": [-10.1, -6.1, -3.3], "range": [2.4, 2.0, 1.7], "range_without_RPBE": [1.1, 1.0, 0.9]}}, "backward": {"rev-vdW-DF2_zero_point_change_to_the_top_eV": -0.01, "rev-vdW-DF2_prefactor_over_the_top_at_300_°C_per_s": "5.2e+12", "log10_rate_constant_per_s": {"rev-vdW-DF2": [10.6, 11.0, 11.3], "r²SCAN+rVV10": [12.0, 12.2, 12.3], "optB88-vdW": [11.0, 11.3, 11.5], "RPBE": [11.3, 11.6, 11.8], "range": [1.4, 1.2, 1.0], "range_without_RPBE": [1.4, 1.2, 1.0]}}}, "in_rev-vdW-DF2": {"apart": {"TiO*": "Ti to 1 N and 4 Ti; O to 1 Ti", "Ti*": "Ti to 2 N and 2 Ti", "O*": "O to 1 Ti"}, "along_the_path": {"before": {"eV_against_the_top_on_the_structures_mesh": -2.46, "parting_Ti1–O2_Å": 1.73, "bonded": "Ti to 1 N and 4 Ti; O to 1 Ti"}, "top": {"eV_against_the_top_on_the_structures_mesh": 0.0, "parting_Ti1–O2_Å": 4.01, "bonded": "Ti to 1 N and 4 Ti; O to 1 Ti"}, "after": {"eV_against_the_top_on_the_structures_mesh": -0.17, "parting_Ti1–O2_Å": 4.75, "bonded": "Ti to 1 N and 4 Ti; O to 1 Ti"}}, "at_the_top": {"bonds_to_the_slab_Å": {"Ti1–N(s)": [1.88], "Ti1–Ti(s)": [2.62, 2.64, 3.32, 3.35], "O2–Ti(s)": [1.65]}, "bader_charge_e": -0.31, "bader_charges_e": {"Ti1": 0.63, "O2": -0.95}, "work_function_eV": {"clean": 3.17, "with_it": 3.75}, "d_band_centre_of_the_bonded_atoms_when_clean_eV": 0.79, "moment_of_the_cell_μB": 0.86, "largest_move_of_a_slab_atom_Å": 0.65, "wavenumbers_cm-1": "78i 144 164 172 303 808", "structure_Å": "Ti1 0.00 0.00 1.78; O2 0.87 3.90 2.15; Ti(s) -0.88 1.56 -0.14; Ti(s) 1.82 -0.26 -0.12; Ti(s) -2.52 -1.06 -0.11; Ti(s) 0.04 -2.77 -0.11; N(s) -0.37 -0.60 0.03; Ti(s) 0.87 3.93 0.50"}}, "run_times": ["a search for a fragment's poses with the learned potential PET-MAD (98 atoms): 105 s on 16 vCPUs (AMD EPYC).", "a search for a step's saddles with the learned potential PET-MAD (98 atoms): 643 s on 16 vCPUs (AMD EPYC).", "rev-vdW-DF2 search for a saddle and its ends in our DFT code, with the learned potential PET-MAD choosing the steps (98 atoms): 866 s on 16 vCPUs (AMD EPYC).", "rev-vdW-DF2 relaxation of a slab in our DFT code (96 atoms): 72 s on 16 vCPUs (Intel Xeon).", "rev-vdW-DF2 single point on a slab in our DFT code, with a search for lower electronic states, 3 runs (96 to 98 atoms): 50 to 317 s each on 16 vCPUs (AMD EPYC, Intel Xeon).", "r²SCAN+rVV10 single point on a slab in our DFT code, with a search for lower electronic states, 2 runs (96 to 98 atoms): 131 to 1,186 s each on 16 vCPUs (AMD EPYC, Intel Xeon).", "optB88-vdW single point on a slab in our DFT code, with a search for lower electronic states, 2 runs (96 to 98 atoms): 105 to 631 s each on 16 vCPUs (Intel Xeon).", "RPBE single point on a slab in our DFT code, with a search for lower electronic states, 2 runs (96 to 98 atoms): 47 to 448 s each on 16 vCPUs (Intel Xeon).", "searches for saddles and their ends with a learned potential, and not DFT (98 atoms): 22 s on one shared H100.", "rev-vdW-DF2 force constants of an adsorbate by finite differences in our DFT code (98 atoms): 470 s on 16 vCPUs (Intel Xeon)."]}